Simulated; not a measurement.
{"material": "CaHfO₃/K₀.₅Ag₀.₅SbO₃ on SrTiO₃(001)", "family": "junctions of perovskite oxides", "design": {"substrate": "SrTiO3", "face": "001", "first": "CaHfO3", "second": "K0.5Ag0.5SbO3"}, "junction": "CaHfO₃/K₀.₅Ag₀.₅SbO₃ on SrTiO₃(001)", "structure": "perovskite", "substrate": "SrTiO₃", "face": "(001)", "method": {"program": "dft", "version": "0.2.0 for most permittivities and relaxations of superlattices", "settings": "PAW at 520 eV. Each layer is relaxed in r²SCAN as a strained bulk crystal. Its band edges are those of a dielectric-dependent hybrid, which is PBE0 with its share of exact exchange set once to the inverse of the layer's electronic permittivity in r²SCAN. r²SCAN adds the shifts from a finer k-mesh and from spin–orbit coupling. The potentials at the atoms of an r²SCAN superlattice line up the two layers, whose middles are held while the interfaces relax, and the barriers are the mean of its two interfaces'."}, "check_against_measurements": {"summary": "The barrier for holes was compared with five measured junctions (Schafranek et al., 2011; Treske et al., 2015; Baniecki et al., 2017; Kim et al., 2019; Hoffmann et al., 2026), which are too few for a verdict. Two of the five are photoemission values that their authors think 0.3 and 0.4 eV too small, and two more junctions were left out since laboratories disagree. Its mean error was 0.58 eV in a value, more than the measured values' mean size of 0.34 eV, and 0.43 eV in a change between two junctions, which beats predicting no change (0.73 eV) only through one of the five. Two barriers calculated as 1.1 eV were measured as 0.16 and 0.30 eV, and one calculated as −0.54 eV as 0.15 eV. HSE06, which hadn't been chosen beforehand, did better on the same five, with 0.37 eV in a value and 0.16 eV in a change. The barrier for electrons did worse than predicting no change, with a mean error of 1.2 eV on six junctions, whose values were derived from valence offsets and gaps, or from tunnelling fits that their authors call underestimates (Kim et al., 2017 and 2019; Cho et al., 2021). Alloys and the gaps are unchecked.", "properties": {"barrier for holes": {"bar": "missed, with too few cases, an error in a change of 0.43 eV, against a bar of 0.35 and 0.73 for predicting no change, and an error in a value of 0.58 eV, against a bar of 0.17", "least_change_taken_as_resolved": "0.75 eV"}}, "failed": {"barrier for electrons": "an error in a change of 0.83 eV, against a bar of 0.13 and 0.27 for predicting no change"}}, "warnings": "An alloy is one small ordered cell, the interfaces are undoped, and the atoms don't vibrate. Whether a layer could be grown, or would relax its strain, separate or take another structure, is untested. Each bulk layer keeps a centre of inversion, so a ferroelectric is calculated unpolarised. The superlattice's free planes can polarise. In five junctions with a titanate, barring their moves in the plane changed the r²SCAN line-up by up to 0.05 eV. Relaxed in the DFT code's r²SCAN, eleven alloys' lattice constants lay from 0.1% below to 0.8% above the interpolated ones, so an alloy's strains can be out by that much. Two B cations in equal amounts are in rock-salt order, whose gap may be far from a random alloy's. The layers share an AO plane at one interface and a BO₂ plane at the other, and the barriers are the mean of the two. Those planes leave no charge even where the cations' valences differ, so any electron gas is left out.", "definitions": "The barrier for electrons is the second layer's conduction edge less the first's, and that for holes is the first's valence edge less the second's. Of the four methods, the last is the result, and the only one that the check against measurements speaks of. The substrate only sets the lattice in the plane. Strain is positive under tension, against a lattice that in an alloy is interpolated linearly between calculated ones.", "barriers_from_the_first_layer_into_the_second_eV": {"r²SCAN": {"electrons": -4.215, "holes": -0.48}, "HSE06": {"electrons": -4.731, "holes": -0.309}, "dielectric-dependent hybrid": {"electrons": -4.852, "holes": -0.702}, "that hybrid with spin–orbit coupling": {"electrons": -4.818, "holes": -0.729}}, "calculated_alignment": "straddling (type I)", "layers": [{"material": "CaHfO₃", "is_an_ordered_model_of_an_alloy": false, "strains_along_the_cell_vectors_in_the_plane_percent": [-2.07, -2.07], "principal_strains_in_the_plane_percent": [-2.07, -2.07], "strain_along_the_growth_percent": 1.29, "mean_bonds_A": {"Hf–O": 2.067}, "mean_B_O_B_angles_degrees": {"in the plane": 144.8, "across the plane": 147.7}, "electronic_permittivity_r2scan": 4.1, "share_of_exact_exchange": 0.244, "orbitals_of_the_edges_r2scan": {"valence": {"O 2p": 0.979, "Hf 5p": 0.008, "Hf 4f": 0.01}, "conduction": {"O 2p": 0.039, "Hf 5d": 0.961}}, "gap_eV": {"r²SCAN": 4.928, "HSE06": 6.066, "dielectric-dependent hybrid": 6.76, "that hybrid with spin–orbit coupling": 6.712}, "structure_before_relaxing_A": {"symbols": ["O", "O", "O", "O", "O", "O", "O", "O", "O", "O", "O", "O", "Hf", "Hf", "Hf", "Hf", "Ca", "Ca", "Ca", "Ca"], "cell": [[5.524, 0.0, 0.0], [0.0, 5.524, 0.0], [0.0, 0.0, 8.077948]], "positions": [[1.2429, 1.5191, -0.201963], [4.0049, 1.2429, 0.201963], [1.5191, 4.2811, -0.201963], [4.2811, 4.0049, 0.201963], [0.27618, 0.0, 2.019487], [2.48582, 2.762, 2.019487], [1.2429, 1.5191, 4.240937], [4.0049, 1.2429, 3.837011], [1.5191, 4.2811, 4.240937], [4.2811, 4.0049, 3.837011], [-0.27618, 0.0, 6.058461], [3.03818, 2.762, 6.058461], [0.0, 0.0, 0.0], [2.762, 2.762, 0.0], [0.0, 0.0, 4.038974], [2.762, 2.762, 4.038974], [2.762, 0.0, 2.019487], [0.0, 2.762, 2.019487], [2.762, 0.0, 6.058461], [0.0, 2.762, 6.058461]]}, "structure_after_relaxing_A": {"symbols": ["O", "O", "O", "O", "O", "O", "O", "O", "O", "O", "O", "O", "Hf", "Hf", "Hf", "Hf", "Ca", "Ca", "Ca", "Ca"], "cell": [[5.524, 0.0, 0.0], [0.0, 5.524, 0.0], [0.0, 0.0, 8.079605]], "positions": [[1.069618, 1.689162, 7.64146], [3.831618, 1.072838, 0.438145], [1.692382, 4.451162, 7.64146], [4.454382, 3.834838, 0.438145], [0.550445, 0.196081, 2.019901], [2.211555, 2.958081, 2.019901], [1.069618, 1.689162, 4.477948], [3.831618, 1.072838, 3.601658], [1.692382, 4.451162, 4.477948], [4.454382, 3.834838, 3.601658], [4.973555, -0.196081, 6.059704], [3.312445, 2.565919, 6.059704], [-0.0, -0.0, -0.0], [2.762, 2.762, -0.0], [0.0, -0.0, 4.039803], [2.762, 2.762, 4.039803], [2.818303, -0.25566, 2.019901], [-0.056303, 2.50634, 2.019901], [2.705697, 0.25566, 6.059704], [0.056303, 3.01766, 6.059704]]}}, {"material": "K₀.₅Ag₀.₅SbO₃", "is_an_ordered_model_of_an_alloy": true, "strains_along_the_cell_vectors_in_the_plane_percent": [-0.72, -0.72], "principal_strains_in_the_plane_percent": [-0.72, -0.72], "strain_along_the_growth_percent": 0.68, "mean_bonds_A": {"Sb–O": 1.99}, "mean_B_O_B_angles_degrees": {"in the plane": 161.0, "across the plane": 161.2}, "electronic_permittivity_r2scan": 5.4, "share_of_exact_exchange": 0.185, "orbitals_of_the_edges_r2scan": {"valence": {"O 2p": 0.385, "Ag 4d": 0.606}, "conduction": {"O 2s": 0.141, "O 2p": 0.477, "Sb 5s": 0.244, "K 4s": 0.026, "Ag 5s": 0.036, "Ag 4d": 0.074}}, "gap_eV": {"r²SCAN": 0.233, "HSE06": 1.025, "dielectric-dependent hybrid": 1.206, "that hybrid with spin–orbit coupling": 1.165}, "structure_before_relaxing_A": {"symbols": ["O", "O", "O", "O", "O", "O", "O", "O", "O", "O", "O", "O", "Sb", "Sb", "Sb", "Sb", "K", "Ag", "K", "Ag"], "cell": [[5.524, 0.0, 0.0], [0.0, 5.524, 0.0], [0.0, 0.0, 7.902135]], "positions": [[1.2429, 1.5191, -0.197571], [4.0049, 1.2429, 0.197571], [1.5191, 4.2811, -0.197571], [4.2811, 4.0049, 0.197571], [0.276176, 0.0, 1.975534], [2.485824, 2.762, 1.975534], [1.2429, 1.5191, 4.148638], [4.0049, 1.2429, 3.753497], [1.5191, 4.2811, 4.148638], [4.2811, 4.0049, 3.753497], [-0.276176, 0.0, 5.926601], [3.038176, 2.762, 5.926601], [0.0, 0.0, 0.0], [2.762, 2.762, 0.0], [0.0, 0.0, 3.951067], [2.762, 2.762, 3.951067], [2.762, 0.0, 1.975534], [0.0, 2.762, 1.975534], [2.762, 0.0, 5.926601], [0.0, 2.762, 5.926601]]}, "structure_after_relaxing_A": {"symbols": ["O", "O", "O", "O", "O", "O", "O", "O", "O", "O", "O", "O", "Sb", "Sb", "Sb", "Sb", "K", "Ag", "K", "Ag"], "cell": [[5.524, 0.0, 0.0], [0.0, 5.524, 0.0], [0.0, 0.0, 7.92174]], "positions": [[1.207952, 1.553933, 7.597639], [3.967414, 1.205408, 0.000105], [1.556586, 4.318592, 7.921635], [4.316048, 3.970067, 0.324101], [0.155321, 0.288521, 1.980435], [2.473607, 2.607312, 1.980435], [1.207952, 1.553933, 4.284971], [3.967414, 1.205408, 3.960765], [1.556586, 4.318592, 3.960975], [4.316048, 3.970067, 3.636769], [5.368679, -0.288521, 5.941305], [3.050393, 2.916688, 5.941305], [0.0, 0.0, -0.0], [2.762, 2.762, -0.0], [0.0, 0.0, 3.96087], [2.762, 2.762, 3.96087], [2.800369, -0.038326, 1.980435], [0.030303, 2.732114, 1.980435], [2.723631, 0.038326, 5.941305], [-0.030303, 2.791886, 5.941305]]}}], "superlattice": {"thicknesses_A": {"CaHfO₃": 22.2, "K₀.₅Ag₀.₅SbO₃": 25.7}, "atoms_held": [1, 3, 6, 8, 11, 14, 17, 20, 23, 26, 29, 31, 34, 36, 39, 42, 45, 48, 51, 53, 56, 59, 63, 66, 70, 73, 76, 79, 82, 85, 89, 92, 95, 98, 102, 105, 108, 111, 115, 118], "structure_before_relaxing_A": {"symbols": ["O", "O", "O", "O", "O", "O", "O", "O", "O", "O", "O", "O", "O", "O", "O", "O", "O", "O", "O", "O", "O", "O", "O", "O", "O", "O", "O", "O", "O", "O", "O", "O", "O", "Hf", "Hf", "Hf", "Hf", "Hf", "Hf", "Hf", "Hf", "Hf", "Hf", "Hf", "Ca", "Ca", "Ca", "Ca", "Ca", "Ca", "Ca", "Ca", "Ca", "Ca", "Ca", "O", "O", "O", "O", "O", "O", "O", "O", "O", "O", "O", "O", "O", "O", "O", "O", "O", "O", "O", "O", "O", "O", "O", "O", "O", "O", "O", "O", "O", "O", "O", "O", "O", "O", "O", "O", "O", "O", "O", "Sb", "Sb", "Sb", "Sb", "Sb", "Sb", "Sb", "Sb", "Sb", "Sb", "Sb", "Sb", "Sb", "K", "K", "K", "Ag", "Ag", "Ag", "K", "K", "K", "K", "Ag", "Ag", "Ag"], "cell": [[5.524, 0.0, 0.0], [0.0, 5.524, 0.0], [0.0, 0.0, 47.964569]], "positions": [[1.069618, 1.689162, 47.526424], [1.069618, 1.689162, 7.64146], [1.069618, 1.689162, 15.721065], [3.831618, 1.072838, 8.51775], [3.831618, 1.072838, 16.597355], [1.692382, 4.451162, 47.526424], [1.692382, 4.451162, 7.64146], [1.692382, 4.451162, 15.721065], [4.454382, 3.834838, 8.51775], [4.454382, 3.834838, 16.597355], [0.550445, 0.196081, 2.019901], [0.550445, 0.196081, 10.099506], [0.550445, 0.196081, 18.179111], [2.211555, 2.958081, 2.019901], [2.211555, 2.958081, 10.099506], [2.211555, 2.958081, 18.179111], [1.069618, 1.689162, 4.477948], [1.069618, 1.689162, 12.557553], [1.069618, 1.689162, 20.637158], [3.831618, 1.072838, 3.601658], [3.831618, 1.072838, 11.681263], [3.831618, 1.072838, 19.760868], [1.692382, 4.451162, 4.477948], [1.692382, 4.451162, 12.557553], [1.692382, 4.451162, 20.637158], [4.454382, 3.834838, 3.601658], [4.454382, 3.834838, 11.681263], [4.454382, 3.834838, 19.760868], [4.973555, 5.327919, 6.059704], [4.973555, 5.327919, 14.139309], [3.312445, 2.565919, 6.059704], [3.312445, 2.565919, 14.139309], [3.312445, 2.565919, 22.218914], [0.0, 0.0, -0.0], [0.0, 0.0, 8.079605], [0.0, 0.0, 16.15921], [2.762, 2.762, 8.079605], [2.762, 2.762, 16.15921], [0.0, 0.0, 4.039803], [0.0, 0.0, 12.119408], [0.0, 0.0, 20.199013], [2.762, 2.762, 4.039803], [2.762, 2.762, 12.119408], [2.762, 2.762, 20.199013], [2.818303, 5.26834, 2.019901], [2.818303, 5.26834, 10.099506], [2.818303, 5.26834, 18.179111], [5.467697, 2.50634, 2.019901], [5.467697, 2.50634, 10.099506], [5.467697, 2.50634, 18.179111], [2.705697, 0.25566, 6.059704], [2.705697, 0.25566, 14.139309], [0.056303, 3.01766, 6.059704], [0.056303, 3.01766, 14.139309], [0.056303, 3.01766, 22.218914], [1.207952, 1.553933, 23.875248], [1.207952, 1.553933, 31.796988], [1.207952, 1.553933, 39.718728], [3.967414, 1.205408, 24.199454], [3.967414, 1.205408, 32.121194], [3.967414, 1.205408, 40.042934], [3.967414, 1.205408, 0.000105], [1.556586, 4.318592, 24.199244], [1.556586, 4.318592, 32.120984], [1.556586, 4.318592, 40.042724], [4.316048, 3.970067, 24.52345], [4.316048, 3.970067, 32.44519], [4.316048, 3.970067, 40.36693], [4.316048, 3.970067, 0.324101], [0.155321, 0.288521, 26.179784], [0.155321, 0.288521, 34.101524], [0.155321, 0.288521, 42.023264], [2.473607, 2.607312, 26.179784], [2.473607, 2.607312, 34.101524], [2.473607, 2.607312, 42.023264], [1.207952, 1.553933, 28.48432], [1.207952, 1.553933, 36.40606], [1.207952, 1.553933, 44.3278], [3.967414, 1.205408, 28.160114], [3.967414, 1.205408, 36.081854], [3.967414, 1.205408, 44.003594], [1.556586, 4.318592, 28.160324], [1.556586, 4.318592, 36.082064], [1.556586, 4.318592, 44.003804], [4.316048, 3.970067, 27.836118], [4.316048, 3.970067, 35.757858], [4.316048, 3.970067, 43.679598], [5.368679, 5.235479, 22.218914], [5.368679, 5.235479, 30.140654], [5.368679, 5.235479, 38.062394], [5.368679, 5.235479, 45.984134], [3.050393, 2.916688, 30.140654], [3.050393, 2.916688, 38.062394], [3.050393, 2.916688, 45.984134], [0.0, 0.0, 24.199349], [0.0, 0.0, 32.121089], [0.0, 0.0, 40.042829], [2.762, 2.762, 24.199349], [2.762, 2.762, 32.121089], [2.762, 2.762, 40.042829], [2.762, 2.762, 0.0], [0.0, 0.0, 28.160219], [0.0, 0.0, 36.081959], [0.0, 0.0, 44.003699], [2.762, 2.762, 28.160219], [2.762, 2.762, 36.081959], [2.762, 2.762, 44.003699], [2.800369, 5.485674, 26.179784], [2.800369, 5.485674, 34.101524], [2.800369, 5.485674, 42.023264], [0.030303, 2.732114, 26.179784], [0.030303, 2.732114, 34.101524], [0.030303, 2.732114, 42.023264], [2.723631, 0.038326, 22.218914], [2.723631, 0.038326, 30.140654], [2.723631, 0.038326, 38.062394], [2.723631, 0.038326, 45.984134], [5.493697, 2.791886, 30.140654], [5.493697, 2.791886, 38.062394], [5.493697, 2.791886, 45.984134]]}, "structure_after_relaxing_A": {"symbols": ["O", "O", "O", "O", "O", "O", "O", "O", "O", "O", "O", "O", "O", "O", "O", "O", "O", "O", "O", "O", "O", "O", "O", "O", "O", "O", "O", "O", "O", "O", "O", "O", "O", "Hf", "Hf", "Hf", "Hf", "Hf", "Hf", "Hf", "Hf", "Hf", "Hf", "Hf", "Ca", "Ca", "Ca", "Ca", "Ca", "Ca", "Ca", "Ca", "Ca", "Ca", "Ca", "O", "O", "O", "O", "O", "O", "O", "O", "O", "O", "O", "O", "O", "O", "O", "O", "O", "O", "O", "O", "O", "O", "O", "O", "O", "O", "O", "O", "O", "O", "O", "O", "O", "O", "O", "O", "O", "O", "O", "Sb", "Sb", "Sb", "Sb", "Sb", "Sb", "Sb", "Sb", "Sb", "Sb", "Sb", "Sb", "Sb", "K", "K", "K", "Ag", "Ag", "Ag", "K", "K", "K", "K", "Ag", "Ag", "Ag"], "cell": [[5.524, 0.0, 0.0], [0.0, 5.524, 0.0], [0.0, 0.0, 47.964569]], "positions": [[1.106915, 1.74095, 47.741385], [1.069618, 1.689162, 7.64146], [1.068308, 1.680565, 15.693006], [3.831618, 1.072838, 8.51775], [3.790203, 1.041719, 16.545563], [1.674878, 4.422367, 47.953694], [1.692382, 4.451162, 7.64146], [1.674402, 4.442806, 15.726101], [4.454382, 3.834838, 8.51775], [4.453006, 3.828573, 16.618615], [0.436384, 0.218445, 2.028866], [0.550445, 0.196081, 10.099506], [0.498375, 0.244425, 18.161578], [2.284874, 2.855105, 2.013022], [2.211555, 2.958081, 10.099506], [2.241852, 2.892116, 18.159064], [1.063878, 1.68663, 4.474423], [1.069618, 1.689162, 12.557553], [0.967161, 1.79287, 20.589821], [3.775142, 1.02018, 3.665015], [3.831618, 1.072838, 11.681263], [3.852737, 1.124683, 19.739446], [1.696017, 4.451943, 4.41852], [1.692382, 4.451162, 12.557553], [1.703633, 4.491492, 20.263102], [4.487279, 3.789254, 3.635857], [4.454382, 3.834838, 11.681263], [4.435535, 3.856396, 19.929379], [4.972666, 5.320633, 6.064326], [4.973555, 5.327919, 14.139309], [3.310237, 2.56846, 6.059855], [3.312445, 2.565919, 14.139309], [3.114757, 2.839429, 22.299471], [0.005396, -0.000802, -0.016055], [0.0, 0.0, 8.079605], [-0.01946, 0.012954, 16.149379], [2.762, 2.762, 8.079605], [2.760262, 2.757399, 16.148352], [-0.027116, 0.004717, 4.050693], [0.0, 0.0, 12.119408], [0.027045, 0.023812, 20.158881], [2.779634, 2.754714, 4.065714], [2.762, 2.762, 12.119408], [2.703488, 2.750796, 20.165783], [2.748241, 5.314402, 2.015865], [2.818303, 5.26834, 10.099506], [2.775356, 5.278194, 18.189074], [5.483735, 2.545789, 1.984189], [5.467697, 2.50634, 10.099506], [5.450138, 2.555167, 18.247858], [2.698296, 0.248985, 6.046658], [2.705697, 0.25566, 14.139309], [0.055596, 3.015928, 6.060313], [0.056303, 3.01766, 14.139309], [-0.037304, 2.955716, 22.23896], [1.193718, 1.594623, 23.894711], [1.207952, 1.553933, 31.796988], [1.21045, 1.555403, 39.711214], [3.988614, 1.212327, 24.279064], [3.967414, 1.205408, 32.121194], [3.971084, 1.20944, 40.045744], [3.860668, 1.234479, 0.390945], [1.547508, 4.289634, 24.097731], [1.556586, 4.318592, 32.120984], [1.558609, 4.322519, 40.026886], [4.385773, 3.926268, 24.509021], [4.316048, 3.970067, 32.44519], [4.318808, 3.974214, 40.360334], [4.27436, 3.954016, 0.482829], [0.203546, 0.256088, 26.200385], [0.155321, 0.288521, 34.101524], [0.177504, 0.280016, 42.014774], [2.461871, 2.632588, 26.196265], [2.473607, 2.607312, 34.101524], [2.463294, 2.630603, 42.017857], [1.213026, 1.552648, 28.496353], [1.207952, 1.553933, 36.40606], [1.218628, 1.581878, 44.311829], [3.972154, 1.20039, 28.140306], [3.967414, 1.205408, 36.081854], [3.970187, 1.221731, 43.951595], [1.566517, 4.317731, 28.186774], [1.556586, 4.318592, 36.082064], [1.582844, 4.337597, 44.05002], [4.321363, 3.969644, 27.844616], [4.316048, 3.970067, 35.757858], [4.33109, 3.972618, 43.666696], [5.339806, 5.323079, 22.306605], [5.364667, 5.238869, 30.144303], [5.368679, 5.235479, 38.062394], [5.349035, 5.346023, 45.923953], [3.06269, 2.911498, 30.143258], [3.050393, 2.916688, 38.062394], [3.113906, 2.874511, 46.012841], [0.014363, 0.019243, 24.23347], [0.0, 0.0, 32.121089], [0.003062, 0.002581, 40.039493], [2.787141, 2.761194, 24.22834], [2.762, 2.762, 32.121089], [2.762128, 2.765632, 40.046358], [2.727312, 2.793461, 0.036066], [0.008931, -0.004246, 28.17521], [0.0, 0.0, 36.081959], [0.007684, 0.015625, 43.986559], [2.767936, 2.759808, 28.173613], [2.762, 2.762, 36.081959], [2.779793, 2.778159, 44.005229], [2.808532, 5.460532, 26.179396], [2.800369, 5.485674, 34.101524], [2.801489, 5.487318, 42.018928], [0.03922, 2.72258, 26.224112], [0.030303, 2.732114, 34.101524], [0.035512, 2.737446, 42.016136], [2.748986, 0.106676, 22.183886], [2.730301, 0.039889, 30.148516], [2.723631, 0.038326, 38.062394], [2.737083, 0.109757, 45.991336], [5.499131, 2.792048, 30.153899], [5.493697, 2.791886, 38.062394], [5.51127, 2.840426, 45.971529]]}}, "run_times": ["r²SCAN relaxation of a strained layer in the DFT code, 4 runs (20 atoms): 31 to 51 s each on 16 vCPUs (AMD EPYC, Intel Xeon).", "r²SCAN bands and permittivity of a strained layer in the DFT code, 2 runs (20 atoms): 65 to 135 s each on 16 vCPUs (AMD EPYC, Intel Xeon).", "r²SCAN, HSE06, dielectric-dependent hybrid and spin–orbit levels of a strained layer in the DFT code, 2 runs (20 atoms): 182 to 189 s each on 16 vCPUs (AMD EPYC, Intel Xeon).", "r²SCAN relaxation of the superlattice (120 atoms): 346 s on 16 vCPUs (Intel Xeon)."]}